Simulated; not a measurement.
{"formula": "HgZn2S3", "space_group": "Fdd2", "property": "vacancy", "of": {"defect": "S vacancy", "site": ["S", "16b", 0.0161, 0.4207, 0.6224], "charge": 0}, "method": {"name": "r²SCAN supercell, relaxed in a fixed cell", "program": "dft", "known_error": "In 25 pure metals the vacancy's energy was 0.3 eV from the measured one on average and up to 1.1 eV off, and five vacancies other than O's in compounds with a gap were 0.2 to 1.1 eV too low; no alloy or metallic compound was checked, and of magnetic compounds only two oxides, whose O vacancies were 0.3 and 0.9 eV too high."}, "notes": ["It is in a supercell of 72 atoms that repeats every 11.1 Å.", "In the compound the chemical potential of S is at most its element's, and wherever it is lower, the vacancy costs less by as much.", "Only the neutral defect was calculated, though in a crystal with a gap a charged one may cost less.", "An element's sites are numbered in the order in which the structure lists them.", "The values leave out spin–orbit coupling.", "The remaining notes are on the crystal's structure and ground state.", "The gap in r²SCAN is typically 20 to 30% too narrow, by our tests."], "values": {"formation_energy_with_its_atom_put_in_its_element_eV": 1.87, "the_same_with_no_atom_moved_eV": 3.44, "element_as": "orthorhombic S₈ (space group Fddd)", "change_of_net_moment_muB": 0.0}, "structure": {"cell": {"a": 7.88, "b": 23.652, "c": 11.056}, "sites": [["Hg", "16b", 0.0033, 0.1707, 0], ["Zn", "8a", 0, 0, 0.4993], ["Zn", "8a", 0, 0, 0.9994], ["Zn", "16b", 0.0003, 0.165, 0.4996], ["S", "16b", 0.0012, 0.2584, 0.1338], ["S", "16b", 0.0161, 0.4207, 0.6224], ["S", "16b", 0.0174, 0.0824, 0.617]], "relaxed_in": "r²SCAN", "starting_structure": "a calculated one from the Alexandria database"}, "ground_state": {"method": "r²SCAN", "program": "dft", "energy_above_hull_meV_per_atom": 21, "magnetic_order": "none"}, "notes_on_the_results": {"notes": ["Of the sites that DFT relaxed, the cheapest is S2.", "Relaxing moves the nearest atoms: 2 Zn by 0.36 Å outwards; 2 Hg by 0.83 Å inwards on average. The only distance that shortens by 0.4 Å or more, to under 3.6 Å, is Hg–Hg, from 4.02 to 2.70 Å.", "The crystal's gap in r²SCAN is 1.46 eV, and the vacancy leaves no level deep in it, and no free electrons or holes. Its filled levels lie in the valence band or near it, so any electrons that it frees lie that low, which doesn't rule out a deep donor.", "A learned potential (PET-OMat) gave DFT its first guesses, and found no other low minimum by pushing the atoms around this vacancy. From the undistorted crystal, DFT reached the same energy. Also relaxed: S1, 0.47 eV higher (its largest move is Hg's 1.50 Å and its shortest new contact is Hg–Zn at 2.83 Å); S3, 0.50 eV higher (its largest move is Hg's 1.53 Å and its shortest new contact is Hg–Zn at 2.91 Å)."]}, "run_times": {"this_property": ["The learned potential PET-OMat, relaxations of a supercell with a vacancy (71 atoms, 3 defect positions): 65 s on 16 vCPUs (AMD EPYC).", "r²SCAN relaxation in a fixed cell, 7 runs (4 k-points): from 30 s (72 atoms, 6 steps) to 56 s (71 atoms, 9 steps) on 16 vCPUs (Intel Xeon), summing to 4.6 min.", "r²SCAN single point, 17 runs: from 13 s (71 atoms, 4 k-points) to 2.1 min (71 atoms, 3×3×3 k-mesh) on 16 vCPUs (Intel Xeon), summing to 11 min.", "r²SCAN single point (24 atoms, 12 k-points): 29 s on 4 vCPUs (Intel Xeon).", "Together these used 4.4 vCPU-hours.", "Its runs, timed or not, include those on the perfect crystal, but not any shared ones behind its element's energy."]}}